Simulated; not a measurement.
{"formula": "Sc3GaTe6", "space_group": "Cmc2_1", "property": "point defect", "of": {"defect": "interstitial H"}, "method": {"name": "HSE06 supercell at one k-point, with the atoms held where r²SCAN+rVV10 left them after a search in PBEsol, and corrected for its size", "program": "VASP 6.6.1, with our DFT code for the band gap and the permittivities, and pydefect 0.10.1 for the correction", "known_error": "Hydrogen's levels were 0.09 eV from measured ones on average in eight semiconductors."}, "notes": ["Charges from +1 to −1 were calculated, in a supercell of 60 atoms whose images lie 11.5 Å apart. There, at one mean-value k-point, away from Γ, VASP relaxed twelve defect structures with PBEsol, and then, with r²SCAN+rVV10, the best at each charge that the defect held. A relaxation stops, often at its first step in the second functional, once it is predicted to gain under 4 meV more in the first or 8 meV in the second, and that gain is counted. One that runs out of steps may have up to 50 meV left. The size correction (after Kumagai and Oba) uses a static permittivity of 18 to 20 by axis.", "Only its likeliest places were calculated, so a lower one may have been missed. Only the nearest neighbours are listed, so longer bonds may be left out.", "The remaining notes are on the crystal's structure and ground state.", "Without spin–orbit coupling, a narrow gap in r²SCAN+rVV10 of a compound of Sb, Te, Hg or Tl can be too wide as well as too narrow."], "values": {"host_band_gap_eV": 1.05, "stable_charges": [1, -1], "transition_levels": [{"charges": "+1/-1", "above_valence_band_eV": 0.32, "below_conduction_band_eV": 0.74}]}, "structure": {"cell": {"a": 11.577, "b": 14.314, "c": 6.951}, "sites": [["Sc", "4a", 0, 0.0924, 0], ["Sc", "8b", 0.1815, 0.4036, 0.11], ["Ga", "4a", 0, 0.2938, 0.6392], ["Te", "4a", 0, 0.2793, 0.267], ["Te", "4a", 0, 0.462, 0.7975], ["Te", "8b", 0.1648, 0.039, 0.3017], ["Te", "8b", 0.1721, 0.225, 0.8374]], "relaxed_in": "r²SCAN+rVV10", "starting_structure": "a calculated one from the Alexandria database"}, "ground_state": {"method": "r²SCAN+rVV10", "program": "our DFT code", "energy_above_hull_meV_per_atom": 108, "magnetic_order": "none"}, "notes_on_the_results": {"notes": ["VASP then ran HSE06 on two of the defect's structures and on the perfect cell, with the atoms held. Those are the states that were stable in r²SCAN or might become so, and the hybrid hasn't tested any other charge. The valence-band top is the perfect cell's highest level, moved by r²SCAN's step from its k-point to the true top, and the gap of 1.1 eV is HSE06's by our DFT code. These values leave out spin–orbit coupling, which narrows the ground state's gap by 0.07 eV.", "As the Fermi level rises through the gap, the defect's charge goes from +1 to −1. (+1/−1) lies 0.32 eV above the valence-band top and 0.74 eV below the conduction-band bottom. It takes more than one electron at once (negative U), and there the charge 0 lies 0.30 eV higher by a hydrogen-like estimate.", "Counting from the valence-band top, the study from r²SCAN+rVV10's energies, in the same gap, has (+1/−1) at 0.23 eV.", "At a charge of +1, it has 1 Te at 1.71 Å. At a charge of −1, it has 2 Sc at 1.99 to 2.04 Å."]}, "run_times": {"this_property": ["Our DFT code, r²SCAN single point, 2 runs (20 atoms): 39 s (16 k-points) and 1.7 min (64 k-points) on 4 vCPUs (Intel Xeon).", "Our DFT code, r²SCAN single point with band energies, 2 runs (20 atoms, 48 k-points): 62 s (bands at 20 k-points) and 2.0 min (bands at 67 k-points) on 16 vCPUs (AMD EPYC).", "Our DFT code, r²SCAN single point with band energies, 2 runs (20 atoms): 1.7 min (54 k-points, bands at 4 k-points) and 2.2 min (48 k-points, bands at 7 k-points) on 4 vCPUs (Intel Xeon).", "Our DFT code, HSE06 single point with band energies (20 atoms, 36 k-points, bands at 3 k-points): 5.1 min on 32 vCPUs (Intel Xeon).", "Our DFT code, r²SCAN DFPT Γ-point phonons, permittivity and Born charges with their ground state (20 atoms, 64 k-points, 240-point k-mesh for the field's response in a reduced basis): 1.9 h on 16 vCPUs (AMD EPYC).", "pydefect, finite-size charge corrections, 14 runs: 2 to 3 s each on 4 vCPUs (AMD EPYC), summing to 29 s.", "Its runs, timed or not, include those on the perfect crystal, and the semilocal search for the defect's structures."]}}